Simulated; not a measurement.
{"formula": "Li2Ti2Ni2GaAl", "space_group": "P-4m2", "property": "Bader charges", "method": {"name": "r²SCAN, with Bader's analysis of the density", "program": "our DFT code", "known_error": "In our tests on over 100 crystals, our DFT code's and VASP's mean charges of an element differed by 0.01 e in the median, and by about 0.3 e at most, in perchlorates, where our DFT code's match a calculation with all the electrons."}, "notes": ["A Bader charge is not an oxidation state: in a salt it's usually smaller, and in an alloy it also counts how the atoms share the space.", "Our own script averages the atoms' charges, and gives any maximum of the density on a bond between two like atoms of a non-metal or metalloid to those atoms.", "The remaining notes are on the crystal's structure and ground state.", "In an intermetallic compound, boride, carbide or silicide of a transition metal, the gap in r²SCAN can be too wide as well as too narrow."], "structure": {"cell": {"a": 4.153, "c": 5.878}, "sites": [["Li", "2g", 0, 0.5, 0.2452], ["Ti", "1a", 0, 0, 0], ["Ti", "1c", 0.5, 0.5, 0.5], ["Ni", "2g", 0, 0.5, 0.7475], ["Ga", "1b", 0.5, 0.5, 0], ["Al", "1d", 0, 0, 0.5]], "relaxed_in": "r²SCAN", "starting_structure": "a calculated one from the Open Quantum Materials Database"}, "values": {"mean_charges_e": {"Li": 0.81, "Ti": 1.23, "Ni": -2.16, "Ga": -0.68, "Al": 0.92}, "mean_basin_volumes_Å3": {"Li": 2.9, "Ti": 11.3, "Ni": 21.6, "Ga": 18.4, "Al": 11.3}}, "ground_state": {"method": "r²SCAN", "program": "our DFT code", "energy_above_hull_meV_per_atom": 0, "magnetic_order": "none"}, "run_times": {"this_property": ["Our DFT code, r²SCAN single point with Bader charges (8 atoms, 392 k-points): 35 s on 4 vCPUs (Intel Xeon)."]}}